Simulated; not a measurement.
{"material": "amorphous Hf₀.₉Mg₀.₁O₁.₉ on GaN", "family": "amorphous insulators on GaN and silicon carbide", "design": {"channel": "GaN", "host": "Hf", "guest": "Mg", "share": 0.1, "nitrogen": 0}, "what": "one periodic stack of amorphous Hf₀.₉Mg₀.₁O₁.₉ and GaN(0001), with two interfaces", "formula": "Ga120Hf33Mg4H18N120O79", "method": "Quenched from the melt with the learned potential PET-MAD, and partly relaxed in r²SCAN with the channel's inner planes held. The barriers use this stack's line-up, HSE06 edges for the channel, and dielectric-dependent PBE0 edges for the vibrating glass. The channel is two mirrored halves, whose backs are capped with hydrogen and face each other across a gap.", "check_against_measurements": {"summary": "Barriers for holes were compared with 18 photoemission values from three groups, mostly of simple oxides on GaN. A change of insulator within one group's values was 0.63 eV off, against 1.03 eV for predicting no change, but among the metal oxides alone it was hardly better than predicting no change. Barriers for electrons failed the same check (1.6 eV off, no better than no change), and oxynitrides, the interface's own dipole and the other properties are unchecked.", "properties": {"barrier for holes": {"bar": "missed, with an error in a change of 0.63 eV, where 0.5 was allowed and predicting no change gives 1.03", "least_change_taken_as_resolved": "0.65 eV"}}, "failed": {"barrier for electrons": "an error in a change of 1.63 eV, against a bar of 0.50 and 1.60 for predicting no change"}}, "known_limit": "Against 12 measured cases on GaN and SiC, ten of this method's conduction edges were within about 0.8 eV, as often high as low. MgO's was about 3 eV too low, and that of an oxide of Al and Ti 1.5 eV too high. So a change in the barrier for electrons between insulators was no better than predicting none.", "caveats": ["By our own rule, a cell is partly crystallised if its cations' strongest Bragg peak is over half a perfect crystal's. Glassy ones have 0.15 to 0.4 of it, and some lie between.", "The hybrid's gaps of these glasses can miss those of real films by about 2 eV either way. Silica's is 9.9 eV against a measured 8.9 (Afanas'ev and Stesmans, 2000), and MgO's barriers on GaN are 2.3 eV for holes and 0.1 for electrons, against a measured 1.2 and 2.8 (Supardan and colleagues, 2019)."], "against_photoemission": "This very pair wasn't compared. In the check's HfO₂ on GaN, the barrier for holes is 0.31 eV above the median of 2 series of measurements (whose values span 1.3 eV). This design may miss by another amount.", "quench_ps": 13.8, "partly_crystallised": false, "strongest_bragg_peak_of_the_cations": 0.276, "barriers_ev": {"electrons": 1.946, "holes": 0.892}, "r2scan_gap_at_one_k_point_ev": 2.137, "largest_force_left_ev_angstrom": 0.059, "structure_from_learned_potential": {"lattice_angstrom": [[9.567, 5.524, 0.0], [-9.567, 5.524, 0.0], [0.0, 0.0, 44.339]], "sites_fractional": [["Ga", 0.0021, 0.5023, 0.6326], ["Ga", 0.1638, 0.8312, 0.6358], ["Ga", 0.0036, 0.0001, 0.6325], ["Ga", 0.1705, 0.3372, 0.6322], ["Ga", 0.3364, 0.6672, 0.633], ["Ga", 0.3344, 0.1654, 0.6324], ["Ga", 0.5021, 0.5006, 0.6339], ["Ga", 0.6694, 0.8365, 0.6324], ["Ga", 0.5025, 0.9958, 0.6343], ["Ga", 0.6674, 0.3323, 0.6315], ["Ga", 0.8362, 0.6678, 0.6309], ["Ga", 0.837, 0.1675, 0.6309], ["N", 0.1677, 0.6682, 0.6192], ["N", 0.3335, 0.995, 0.6197], ["N", 0.1698, 0.1696, 0.6182], ["N", 0.3372, 0.501, 0.6183], ["N", 0.5018, 0.8326, 0.6184], ["N", 0.5013, 0.3337, 0.6185], ["N", 0.6684, 0.6685, 0.6183], ["N", 0.8368, 0.0005, 0.618], ["N", 0.6669, 0.1639, 0.6182], ["N", 0.8347, 0.499, 0.6181], ["N", 0.0029, 0.8347, 0.6179], ["N", 0.0033, 0.3374, 0.6178], ["Ga", 0.1669, 0.6675, 0.5748], ["Ga", 0.3331, 0.9984, 0.5752], ["Ga", 0.1672, 0.1672, 0.5743], ["Ga", 0.3342, 0.5002, 0.5744], ["Ga", 0.5002, 0.8335, 0.5744], ["Ga", 0.4999, 0.3337, 0.5744], ["Ga", 0.6665, 0.6668, 0.5744], ["Ga", 0.8339, 0.9997, 0.574], ["Ga", 0.6661, 0.1656, 0.5742], ["Ga", 0.8337, 0.4997, 0.574], ["Ga", 0.0012, 0.8339, 0.5742], ["Ga", 0.0008, 0.3343, 0.5739], ["N", 0.0, 0.5, 0.5598], ["N", 0.1667, 0.8333, 0.5598], ["N", 0.0, 0.0, 0.5598], ["N", 0.1667, 0.3333, 0.5598], ["N", 0.3333, 0.6667, 0.5598], ["N", 0.3333, 0.1667, 0.5598], ["N", 0.5, 0.5, 0.5598], ["N", 0.6667, 0.8333, 0.5598], ["N", 0.5, 0.0, 0.5598], ["N", 0.6667, 0.3333, 0.5598], ["N", 0.8333, 0.6667, 0.5598], ["N", 0.8333, 0.1667, 0.5598], ["Ga", 0.0, 0.5, 0.5156], ["Ga", 0.1667, 0.8333, 0.5156], ["Ga", 0.0, 0.0, 0.5156], ["Ga", 0.1667, 0.3333, 0.5156], ["Ga", 0.3333, 0.6667, 0.5156], ["Ga", 0.3333, 0.1667, 0.5156], ["Ga", 0.5, 0.5, 0.5156], ["Ga", 0.6667, 0.8333, 0.5156], ["Ga", 0.5, 0.0, 0.5156], ["Ga", 0.6667, 0.3333, 0.5156], ["Ga", 0.8333, 0.6667, 0.5156], ["Ga", 0.8333, 0.1667, 0.5156], ["N", 0.1667, 0.6667, 0.5012], ["N", 0.3333, 1.0, 0.5012], ["N", 0.1667, 0.1667, 0.5012], ["N", 0.3333, 0.5, 0.5012], ["N", 0.5, 0.8333, 0.5012], ["N", 0.5, 0.3333, 0.5012], ["N", 0.6667, 0.6667, 0.5012], ["N", 0.8333, 1.0, 0.5012], ["N", 0.6667, 0.1667, 0.5012], ["N", 0.8333, 0.5, 0.5012], ["N", 0.0, 0.8333, 0.5012], ["N", 1.0, 0.3333, 0.5012], ["Ga", 0.1667, 0.6667, 0.4571], ["Ga", 0.3333, 1.0, 0.4571], ["Ga", 0.1667, 0.1667, 0.4571], ["Ga", 0.3333, 0.5, 0.4571], ["Ga", 0.5, 0.8333, 0.4571], ["Ga", 0.5, 0.3333, 0.4571], ["Ga", 0.6667, 0.6667, 0.4571], ["Ga", 0.8333, 1.0, 0.4571], ["Ga", 0.6667, 0.1667, 0.4571], ["Ga", 0.8333, 0.5, 0.4571], ["Ga", 0.0, 0.8333, 0.4571], ["Ga", 1.0, 0.3333, 0.4571], ["N", 0.0, 0.5, 0.4426], ["N", 0.1667, 0.8333, 0.4426], ["N", 0.0, 0.0, 0.4426], ["N", 0.1667, 0.3333, 0.4426], ["N", 0.3333, 0.6667, 0.4426], ["N", 0.3333, 0.1667, 0.4426], ["N", 0.5, 0.5, 0.4426], ["N", 0.6667, 0.8333, 0.4426], ["N", 0.5, 0.0, 0.4426], ["N", 0.6667, 0.3333, 0.4426], ["N", 0.8333, 0.6667, 0.4426], ["N", 0.8333, 0.1667, 0.4426], ["Ga", 0.0, 0.5, 0.3985], ["Ga", 0.1667, 0.8333, 0.3985], ["Ga", 0.0, 0.0, 0.3985], ["Ga", 0.1667, 0.3333, 0.3985], ["Ga", 0.3333, 0.6667, 0.3985], ["Ga", 0.3333, 0.1667, 0.3985], ["Ga", 0.5, 0.5, 0.3985], ["Ga", 0.6667, 0.8333, 0.3985], ["Ga", 0.5, 0.0, 0.3985], ["Ga", 0.6667, 0.3333, 0.3985], ["Ga", 0.8333, 0.6667, 0.3985], ["Ga", 0.8333, 0.1667, 0.3985], ["N", 0.1667, 0.6667, 0.3841], ["N", 0.3333, 1.0, 0.3841], ["N", 0.1667, 0.1667, 0.3841], ["N", 0.3333, 0.5, 0.3841], ["N", 0.5, 0.8333, 0.3841], ["N", 0.5, 0.3333, 0.3841], ["N", 0.6667, 0.6667, 0.3841], ["N", 0.8333, 1.0, 0.3841], ["N", 0.6667, 0.1667, 0.3841], ["N", 0.8333, 0.5, 0.3841], ["N", 0.0, 0.8333, 0.3841], ["N", 1.0, 0.3333, 0.3841], ["H", 0.3333, 1.0, 0.3611], ["H", 0.1667, 0.1667, 0.3611], ["H", 0.3333, 0.5, 0.3611], ["H", 0.5, 0.8333, 0.3611], ["H", 0.6667, 0.6667, 0.3611], ["H", 0.6667, 0.1667, 0.3611], ["H", 0.8333, 0.5, 0.3611], ["H", 0.0, 0.8333, 0.3611], ["H", 1.0, 0.3333, 0.3611], ["Ga", 0.992, 0.4933, 0.9982], ["Ga", 0.1627, 0.8256, 0.0081], ["Ga", 0.0039, 0.9916, 0.9982], ["Ga", 0.1635, 0.3324, 0.0014], ["Ga", 0.3375, 0.6621, 0.9983], ["Ga", 0.331, 0.1631, 0.9993], ["Ga", 0.4924, 0.4901, 0.0007], ["Ga", 0.6657, 0.8234, 0.9996], ["Ga", 0.4998, 0.9958, 0.0005], ["Ga", 0.6659, 0.3302, 0.0012], ["Ga", 0.8246, 0.654, 0.0024], ["Ga", 0.8326, 0.1631, 0.9985], ["N", 0.166, 0.659, 0.0127], ["N", 0.3297, 0.9954, 0.0144], ["N", 0.1631, 0.1615, 0.0137], ["N", 0.3295, 0.4961, 0.0157], ["N", 0.5018, 0.8306, 0.0141], ["N", 0.4964, 0.3251, 0.0146], ["N", 0.6595, 0.6565, 0.0159], ["N", 0.8358, 0.9947, 0.0117], ["N", 0.667, 0.1628, 0.0148], ["N", 0.8319, 0.4934, 0.0161], ["N", 0.995, 0.8248, 0.0156], ["N", 0.9956, 0.3298, 0.0144], ["Ga", 0.1667, 0.6629, 0.0587], ["Ga", 0.3349, 0.0017, 0.0593], ["Ga", 0.1661, 0.166, 0.0581], ["Ga", 0.3332, 0.4998, 0.0589], ["Ga", 0.5006, 0.8329, 0.0581], ["Ga", 0.4999, 0.3328, 0.0586], ["Ga", 0.6652, 0.6653, 0.0591], ["Ga", 0.8337, 0.9997, 0.0574], ["Ga", 0.6677, 0.1667, 0.0585], ["Ga", 0.8335, 0.4989, 0.0592], ["Ga", 0.9978, 0.8328, 0.0598], ["Ga", 0.9989, 0.3327, 0.0582], ["N", 0.0, 0.5, 0.073], ["N", 0.1667, 0.8333, 0.073], ["N", 0.0, 0.0, 0.073], ["N", 0.1667, 0.3333, 0.073], ["N", 0.3333, 0.6667, 0.073], ["N", 0.3333, 0.1667, 0.073], ["N", 0.5, 0.5, 0.073], ["N", 0.6667, 0.8333, 0.073], ["N", 0.5, 0.0, 0.073], ["N", 0.6667, 0.3333, 0.073], ["N", 0.8333, 0.6667, 0.073], ["N", 0.8333, 0.1667, 0.073], ["Ga", 0.0, 0.5, 0.1172], ["Ga", 0.1667, 0.8333, 0.1172], ["Ga", 0.0, 0.0, 0.1172], ["Ga", 0.1667, 0.3333, 0.1172], ["Ga", 0.3333, 0.6667, 0.1172], ["Ga", 0.3333, 0.1667, 0.1172], ["Ga", 0.5, 0.5, 0.1172], ["Ga", 0.6667, 0.8333, 0.1172], ["Ga", 0.5, 0.0, 0.1172], ["Ga", 0.6667, 0.3333, 0.1172], ["Ga", 0.8333, 0.6667, 0.1172], ["Ga", 0.8333, 0.1667, 0.1172], ["N", 0.1667, 0.6667, 0.1316], ["N", 0.3333, 1.0, 0.1316], ["N", 0.1667, 0.1667, 0.1316], ["N", 0.3333, 0.5, 0.1316], ["N", 0.5, 0.8333, 0.1316], ["N", 0.5, 0.3333, 0.1316], ["N", 0.6667, 0.6667, 0.1316], ["N", 0.8333, 1.0, 0.1316], ["N", 0.6667, 0.1667, 0.1316], ["N", 0.8333, 0.5, 0.1316], ["N", 0.0, 0.8333, 0.1316], ["N", 1.0, 0.3333, 0.1316], ["Ga", 0.1667, 0.6667, 0.1757], ["Ga", 0.3333, 1.0, 0.1757], ["Ga", 0.1667, 0.1667, 0.1757], ["Ga", 0.3333, 0.5, 0.1757], ["Ga", 0.5, 0.8333, 0.1757], ["Ga", 0.5, 0.3333, 0.1757], ["Ga", 0.6667, 0.6667, 0.1757], ["Ga", 0.8333, 1.0, 0.1757], ["Ga", 0.6667, 0.1667, 0.1757], ["Ga", 0.8333, 0.5, 0.1757], ["Ga", 0.0, 0.8333, 0.1757], ["Ga", 1.0, 0.3333, 0.1757], ["N", 0.0, 0.5, 0.1902], ["N", 0.1667, 0.8333, 0.1902], ["N", 0.0, 0.0, 0.1902], ["N", 0.1667, 0.3333, 0.1902], ["N", 0.3333, 0.6667, 0.1902], ["N", 0.3333, 0.1667, 0.1902], ["N", 0.5, 0.5, 0.1902], ["N", 0.6667, 0.8333, 0.1902], ["N", 0.5, 0.0, 0.1902], ["N", 0.6667, 0.3333, 0.1902], ["N", 0.8333, 0.6667, 0.1902], ["N", 0.8333, 0.1667, 0.1902], ["Ga", 0.0, 0.5, 0.2343], ["Ga", 0.1667, 0.8333, 0.2343], ["Ga", 0.0, 0.0, 0.2343], ["Ga", 0.1667, 0.3333, 0.2343], ["Ga", 0.3333, 0.6667, 0.2343], ["Ga", 0.3333, 0.1667, 0.2343], ["Ga", 0.5, 0.5, 0.2343], ["Ga", 0.6667, 0.8333, 0.2343], ["Ga", 0.5, 0.0, 0.2343], ["Ga", 0.6667, 0.3333, 0.2343], ["Ga", 0.8333, 0.6667, 0.2343], ["Ga", 0.8333, 0.1667, 0.2343], ["N", 0.1667, 0.6667, 0.2487], ["N", 0.3333, 1.0, 0.2487], ["N", 0.1667, 0.1667, 0.2487], ["N", 0.3333, 0.5, 0.2487], ["N", 0.5, 0.8333, 0.2487], ["N", 0.5, 0.3333, 0.2487], ["N", 0.6667, 0.6667, 0.2487], ["N", 0.8333, 1.0, 0.2487], ["N", 0.6667, 0.1667, 0.2487], ["N", 0.8333, 0.5, 0.2487], ["N", 0.0, 0.8333, 0.2487], ["N", 1.0, 0.3333, 0.2487], ["H", 0.3333, 1.0, 0.2717], ["H", 0.1667, 0.1667, 0.2717], ["H", 0.3333, 0.5, 0.2717], ["H", 0.5, 0.8333, 0.2717], ["H", 0.6667, 0.6667, 0.2717], ["H", 0.6667, 0.1667, 0.2717], ["H", 0.8333, 0.5, 0.2717], ["H", 0.0, 0.8333, 0.2717], ["H", 1.0, 0.3333, 0.2717], ["O", 0.0041, 0.3323, 0.7221], ["O", 0.5235, 0.9963, 0.6765], ["O", 0.3439, 0.2292, 0.7872], ["Hf", 0.9797, 0.7759, 0.7801], ["O", 0.6167, 0.7573, 0.7289], ["O", 0.8132, 0.6323, 0.962], ["O", 0.1729, 0.1639, 0.7242], ["O", 0.8846, 0.9597, 0.8561], ["Hf", 0.5094, 0.6442, 0.934], ["O", 0.3946, 0.4221, 0.8471], ["Hf", 0.851, 0.7988, 0.9324], ["O", 0.0351, 0.9189, 0.8961], ["Hf", 0.015, 0.36, 0.9291], ["O", 0.1539, 0.3388, 0.9599], ["Hf", 0.4963, 0.1521, 0.6977], ["O", 0.9687, 0.4813, 0.957], ["Hf", 0.6895, 0.9533, 0.8811], ["O", 0.1393, 0.7151, 0.8589], ["O", 0.3041, 0.154, 0.9576], ["Hf", 0.239, 0.3035, 0.8133], ["O", 0.6754, 0.8416, 0.6747], ["O", 0.0879, 0.2617, 0.8467], ["O", 0.3165, 0.6445, 0.8502], ["O", 0.5074, 0.499, 0.7451], ["O", 0.5197, 0.0722, 0.834], ["O", 0.4517, 0.4602, 0.9602], ["Hf", 0.6207, 0.9345, 0.7121], ["O", 0.8939, 0.9019, 0.7819], ["O", 0.8347, 0.3607, 0.8346], ["O", 0.2208, 0.1189, 0.8391], ["O", 0.609, 0.3297, 0.901], ["O", 0.8098, 0.5454, 0.8687], ["Hf", 0.981, 0.67, 0.7051], ["Hf", 0.0252, 0.4532, 0.7624], ["Hf", 0.6785, 0.4786, 0.7512], ["O", 0.351, 0.7586, 0.7901], ["O", 0.2661, 0.8632, 0.9131], ["O", 0.8061, 0.6586, 0.7272], ["Hf", 0.284, 0.7094, 0.8913], ["O", 0.5241, 0.5176, 0.675], ["Mg", 0.1781, 0.0033, 0.6995], ["O", 0.6729, 0.1509, 0.7196], ["O", 0.8656, 0.1845, 0.6722], ["O", 0.0942, 0.4412, 0.804], ["Hf", 0.0291, 0.1673, 0.6988], ["Hf", 0.7681, 0.4951, 0.8206], ["O", 0.7615, 0.6209, 0.7868], ["Hf", 0.6702, 0.2335, 0.8651], ["O", 0.8625, 0.2575, 0.7754], ["Hf", 0.4477, 0.6435, 0.7571], ["O", 0.0292, 0.019, 0.6736], ["O", 0.3443, 0.1497, 0.6734], ["Hf", 0.8316, 0.3158, 0.6978], ["Hf", 0.084, 0.1096, 0.8733], ["O", 0.1595, 0.5299, 0.9091], ["O", 0.5901, 0.3478, 0.8423], ["Hf", 0.4599, 0.6173, 0.8307], ["Mg", 0.178, 0.6391, 0.8199], ["Hf", 0.2865, 0.3067, 0.9322], ["Hf", 0.1887, 0.5204, 0.6998], ["O", 0.5044, 0.0259, 0.9604], ["Mg", 0.3559, 0.2898, 0.7435], ["O", 0.8486, 0.0319, 0.7221], ["Hf", 0.5511, 0.9289, 0.8018], ["Hf", 0.9827, 0.7347, 0.8708], ["O", 0.8509, 0.4544, 0.732], ["O", 0.0887, 0.234, 0.9084], ["O", 0.163, 0.3495, 0.6744], ["O", 0.4925, 0.7667, 0.9004], ["O", 0.8269, 0.1788, 0.9564], ["O", 0.4246, 0.8085, 0.7324], ["O", 0.5344, 0.2847, 0.7326], ["O", 0.6827, 0.6132, 0.9121], ["O", 0.8374, 0.6673, 0.6725], ["Hf", 0.5674, 0.4672, 0.8761], ["O", 0.6812, 0.3596, 0.7854], ["O", 0.6568, 0.9912, 0.7616], ["O", 0.4129, 0.4637, 0.9048], ["O", 0.7813, 0.0325, 0.8092], ["O", 0.456, 0.0297, 0.778], ["O", 0.9275, 0.7608, 0.828], ["O", 0.0554, 0.1941, 0.7892], ["O", 0.9548, 0.6871, 0.9159], ["O", 0.1273, 0.8177, 0.6774], ["O", 0.6786, 0.779, 0.9596], ["O", 0.3759, 0.6682, 0.9585], ["Mg", 0.651, 0.1903, 0.7626], ["O", 0.0262, 0.9399, 0.9576], ["Hf", 0.8744, 0.0668, 0.7667], ["Hf", 0.2862, 0.8546, 0.7523], ["O", 0.998, 0.5067, 0.6768], ["O", 0.1265, 0.6323, 0.7299], ["O", 0.2638, 0.1511, 0.9013], ["O", 0.6501, 0.6364, 0.8447], ["O", 0.6733, 0.3387, 0.9593], ["Hf", 0.6756, 0.6753, 0.6949], ["Hf", 0.1981, 0.9834, 0.9274], ["Hf", 0.7961, 0.4928, 0.9272], ["O", 0.7942, 0.9239, 0.9122], ["O", 0.7995, 0.1477, 0.861], ["O", 0.5853, 0.751, 0.7939], ["O", 0.5966, 0.845, 0.8429], ["O", 0.2546, 0.5029, 0.741], ["O", 0.0761, 0.8256, 0.7388], ["Hf", 0.9257, 0.2468, 0.8222], ["O", 0.3271, 0.6581, 0.6739], ["O", 0.3378, 0.0057, 0.723], ["O", 0.1918, 0.9003, 0.7931], ["O", 0.3616, 0.4998, 0.7946], ["Hf", 0.656, 0.168, 0.9372], ["Hf", 0.3505, 0.0811, 0.811], ["Hf", 0.7787, 0.8335, 0.8218], ["O", 0.9972, 0.6001, 0.7885], ["O", 0.8364, 0.3366, 0.9086], ["O", 0.6729, 0.3137, 0.6734], ["O", 0.6007, 0.068, 0.8971]]}, "structure_after_r2scan": {"lattice_angstrom": [[9.567, 5.524, 0.0], [-9.567, 5.524, 0.0], [0.0, 0.0, 44.339]], "sites_fractional": [["Ga", 0.0024, 0.5061, 0.6323], ["Ga", 0.165, 0.8361, 0.6354], ["Ga", 0.0046, 0.0043, 0.6325], ["Ga", 0.1713, 0.3413, 0.632], ["Ga", 0.3377, 0.6712, 0.6324], ["Ga", 0.3351, 0.1692, 0.6323], ["Ga", 0.5026, 0.504, 0.6335], ["Ga", 0.6706, 0.8419, 0.6318], ["Ga", 0.5033, 0.0, 0.6344], ["Ga", 0.6683, 0.336, 0.6316], ["Ga", 0.8372, 0.6727, 0.6302], ["Ga", 0.8378, 0.1722, 0.6312], ["N", 0.1687, 0.6722, 0.619], ["N", 0.335, 0.9993, 0.6195], ["N", 0.1708, 0.1735, 0.6182], ["N", 0.338, 0.5047, 0.618], ["N", 0.5028, 0.8373, 0.6181], ["N", 0.5023, 0.3373, 0.6184], ["N", 0.6687, 0.6727, 0.618], ["N", 0.8386, 0.0058, 0.618], ["N", 0.6678, 0.1676, 0.6181], ["N", 0.8353, 0.503, 0.6179], ["N", 0.0044, 0.8396, 0.6175], ["N", 0.0041, 0.3411, 0.6176], ["Ga", 0.1669, 0.668, 0.5748], ["Ga", 0.3334, 0.999, 0.5752], ["Ga", 0.1673, 0.1677, 0.5743], ["Ga", 0.3342, 0.5006, 0.5743], ["Ga", 0.5003, 0.8342, 0.5743], ["Ga", 0.5001, 0.3341, 0.5744], ["Ga", 0.6663, 0.6673, 0.5742], ["Ga", 0.8343, 0.0006, 0.5741], ["Ga", 0.6662, 0.166, 0.5743], ["Ga", 0.8337, 0.5001, 0.574], ["Ga", 0.0015, 0.8347, 0.5741], ["Ga", 0.0008, 0.3347, 0.574], ["N", 0.0, 0.5, 0.5598], ["N", 0.1667, 0.8333, 0.5598], ["N", 0.0, 0.0, 0.5598], ["N", 0.1667, 0.3333, 0.5598], ["N", 0.3333, 0.6667, 0.5598], ["N", 0.3333, 0.1667, 0.5598], ["N", 0.5, 0.5, 0.5598], ["N", 0.6667, 0.8333, 0.5598], ["N", 0.5, 0.0, 0.5598], ["N", 0.6667, 0.3333, 0.5598], ["N", 0.8333, 0.6667, 0.5598], ["N", 0.8333, 0.1667, 0.5598], ["Ga", 0.0, 0.5, 0.5156], ["Ga", 0.1667, 0.8333, 0.5156], ["Ga", 0.0, 0.0, 0.5156], ["Ga", 0.1667, 0.3333, 0.5156], ["Ga", 0.3333, 0.6667, 0.5156], ["Ga", 0.3333, 0.1667, 0.5156], ["Ga", 0.5, 0.5, 0.5156], ["Ga", 0.6667, 0.8333, 0.5156], ["Ga", 0.5, 0.0, 0.5156], ["Ga", 0.6667, 0.3333, 0.5156], ["Ga", 0.8333, 0.6667, 0.5156], ["Ga", 0.8333, 0.1667, 0.5156], ["N", 0.1667, 0.6667, 0.5012], ["N", 0.3333, 1.0, 0.5012], ["N", 0.1667, 0.1667, 0.5012], ["N", 0.3333, 0.5, 0.5012], ["N", 0.5, 0.8333, 0.5012], ["N", 0.5, 0.3333, 0.5012], ["N", 0.6667, 0.6667, 0.5012], ["N", 0.8333, 1.0, 0.5012], ["N", 0.6667, 0.1667, 0.5012], ["N", 0.8333, 0.5, 0.5012], ["N", 0.0, 0.8333, 0.5012], ["N", 1.0, 0.3333, 0.5012], ["Ga", 0.1667, 0.6667, 0.4571], ["Ga", 0.3333, 1.0, 0.4571], ["Ga", 0.1667, 0.1667, 0.4571], ["Ga", 0.3333, 0.5, 0.4571], ["Ga", 0.5, 0.8333, 0.4571], ["Ga", 0.5, 0.3333, 0.4571], ["Ga", 0.6667, 0.6667, 0.4571], ["Ga", 0.8333, 1.0, 0.4571], ["Ga", 0.6667, 0.1667, 0.4571], ["Ga", 0.8333, 0.5, 0.4571], ["Ga", 0.0, 0.8333, 0.4571], ["Ga", 1.0, 0.3333, 0.4571], ["N", 0.0, 0.5, 0.4426], ["N", 0.1667, 0.8333, 0.4426], ["N", 0.0, 0.0, 0.4426], ["N", 0.1667, 0.3333, 0.4426], ["N", 0.3333, 0.6667, 0.4426], ["N", 0.3333, 0.1667, 0.4426], ["N", 0.5, 0.5, 0.4426], ["N", 0.6667, 0.8333, 0.4426], ["N", 0.5, 0.0, 0.4426], ["N", 0.6667, 0.3333, 0.4426], ["N", 0.8333, 0.6667, 0.4426], ["N", 0.8333, 0.1667, 0.4426], ["Ga", 0.0, 0.5, 0.3985], ["Ga", 0.1667, 0.8333, 0.3985], ["Ga", 0.0, 0.0, 0.3985], ["Ga", 0.1667, 0.3333, 0.3985], ["Ga", 0.3333, 0.6667, 0.3985], ["Ga", 0.3333, 0.1667, 0.3985], ["Ga", 0.5, 0.5, 0.3985], ["Ga", 0.6667, 0.8333, 0.3985], ["Ga", 0.5, 0.0, 0.3985], ["Ga", 0.6667, 0.3333, 0.3985], ["Ga", 0.8333, 0.6667, 0.3985], ["Ga", 0.8333, 0.1667, 0.3985], ["N", 0.1667, 0.6667, 0.3841], ["N", 0.3333, 1.0, 0.3841], ["N", 0.1667, 0.1667, 0.3841], ["N", 0.3333, 0.5, 0.3841], ["N", 0.5, 0.8333, 0.3841], ["N", 0.5, 0.3333, 0.3841], ["N", 0.6667, 0.6667, 0.3841], ["N", 0.8333, 1.0, 0.3841], ["N", 0.6667, 0.1667, 0.3841], ["N", 0.8333, 0.5, 0.3841], ["N", 0.0, 0.8333, 0.3841], ["N", 1.0, 0.3333, 0.3841], ["H", 0.3333, 1.0, 0.3611], ["H", 0.1667, 0.1667, 0.3611], ["H", 0.3333, 0.5, 0.3611], ["H", 0.5, 0.8333, 0.3611], ["H", 0.6667, 0.6667, 0.3611], ["H", 0.6667, 0.1667, 0.3611], ["H", 0.8333, 0.5, 0.3611], ["H", 0.0, 0.8333, 0.3611], ["H", 1.0, 0.3333, 0.3611], ["Ga", 0.992, 0.4956, 0.9982], ["Ga", 0.1627, 0.8276, 0.0076], ["Ga", 0.0029, 0.9932, 0.998], ["Ga", 0.1637, 0.3349, 0.0012], ["Ga", 0.3361, 0.6636, 0.9986], ["Ga", 0.3303, 0.165, 0.999], ["Ga", 0.4931, 0.493, 0.0001], ["Ga", 0.6647, 0.8255, 0.9997], ["Ga", 0.5, 0.9966, 0.0008], ["Ga", 0.6653, 0.3311, 0.0013], ["Ga", 0.8234, 0.656, 0.0016], ["Ga", 0.8342, 0.1654, 0.9991], ["N", 0.1653, 0.661, 0.0132], ["N", 0.33, 0.9976, 0.0142], ["N", 0.1626, 0.1633, 0.0137], ["N", 0.33, 0.4977, 0.0157], ["N", 0.501, 0.8313, 0.0145], ["N", 0.4961, 0.3272, 0.0144], ["N", 0.6595, 0.6588, 0.0158], ["N", 0.8355, 0.9962, 0.0122], ["N", 0.6676, 0.1644, 0.0151], ["N", 0.8311, 0.4957, 0.0158], ["N", 0.9944, 0.8258, 0.0153], ["N", 0.9964, 0.3327, 0.0146], ["Ga", 0.1667, 0.6633, 0.0586], ["Ga", 0.3349, 0.0019, 0.0591], ["Ga", 0.1659, 0.1664, 0.058], ["Ga", 0.3333, 0.4999, 0.0587], ["Ga", 0.5005, 0.8328, 0.0582], ["Ga", 0.4997, 0.3332, 0.0584], ["Ga", 0.665, 0.6654, 0.0589], ["Ga", 0.8336, 0.9998, 0.0574], ["Ga", 0.6677, 0.167, 0.0585], ["Ga", 0.8333, 0.4993, 0.0589], ["Ga", 0.9974, 0.8327, 0.0595], ["Ga", 0.9992, 0.3332, 0.0582], ["N", 0.0, 0.5, 0.073], ["N", 0.1667, 0.8333, 0.073], ["N", 0.0, 0.0, 0.073], ["N", 0.1667, 0.3333, 0.073], ["N", 0.3333, 0.6667, 0.073], ["N", 0.3333, 0.1667, 0.073], ["N", 0.5, 0.5, 0.073], ["N", 0.6667, 0.8333, 0.073], ["N", 0.5, 0.0, 0.073], ["N", 0.6667, 0.3333, 0.073], ["N", 0.8333, 0.6667, 0.073], ["N", 0.8333, 0.1667, 0.073], ["Ga", 0.0, 0.5, 0.1172], ["Ga", 0.1667, 0.8333, 0.1172], ["Ga", 0.0, 0.0, 0.1172], ["Ga", 0.1667, 0.3333, 0.1172], ["Ga", 0.3333, 0.6667, 0.1172], ["Ga", 0.3333, 0.1667, 0.1172], ["Ga", 0.5, 0.5, 0.1172], ["Ga", 0.6667, 0.8333, 0.1172], ["Ga", 0.5, 0.0, 0.1172], ["Ga", 0.6667, 0.3333, 0.1172], ["Ga", 0.8333, 0.6667, 0.1172], ["Ga", 0.8333, 0.1667, 0.1172], ["N", 0.1667, 0.6667, 0.1316], ["N", 0.3333, 1.0, 0.1316], ["N", 0.1667, 0.1667, 0.1316], ["N", 0.3333, 0.5, 0.1316], ["N", 0.5, 0.8333, 0.1316], ["N", 0.5, 0.3333, 0.1316], ["N", 0.6667, 0.6667, 0.1316], ["N", 0.8333, 1.0, 0.1316], ["N", 0.6667, 0.1667, 0.1316], ["N", 0.8333, 0.5, 0.1316], ["N", 0.0, 0.8333, 0.1316], ["N", 1.0, 0.3333, 0.1316], ["Ga", 0.1667, 0.6667, 0.1757], ["Ga", 0.3333, 1.0, 0.1757], ["Ga", 0.1667, 0.1667, 0.1757], ["Ga", 0.3333, 0.5, 0.1757], ["Ga", 0.5, 0.8333, 0.1757], ["Ga", 0.5, 0.3333, 0.1757], ["Ga", 0.6667, 0.6667, 0.1757], ["Ga", 0.8333, 1.0, 0.1757], ["Ga", 0.6667, 0.1667, 0.1757], ["Ga", 0.8333, 0.5, 0.1757], ["Ga", 0.0, 0.8333, 0.1757], ["Ga", 1.0, 0.3333, 0.1757], ["N", 0.0, 0.5, 0.1902], ["N", 0.1667, 0.8333, 0.1902], ["N", 0.0, 0.0, 0.1902], ["N", 0.1667, 0.3333, 0.1902], ["N", 0.3333, 0.6667, 0.1902], ["N", 0.3333, 0.1667, 0.1902], ["N", 0.5, 0.5, 0.1902], ["N", 0.6667, 0.8333, 0.1902], ["N", 0.5, 0.0, 0.1902], ["N", 0.6667, 0.3333, 0.1902], ["N", 0.8333, 0.6667, 0.1902], ["N", 0.8333, 0.1667, 0.1902], ["Ga", 0.0, 0.5, 0.2343], ["Ga", 0.1667, 0.8333, 0.2343], ["Ga", 0.0, 0.0, 0.2343], ["Ga", 0.1667, 0.3333, 0.2343], ["Ga", 0.3333, 0.6667, 0.2343], ["Ga", 0.3333, 0.1667, 0.2343], ["Ga", 0.5, 0.5, 0.2343], ["Ga", 0.6667, 0.8333, 0.2343], ["Ga", 0.5, 0.0, 0.2343], ["Ga", 0.6667, 0.3333, 0.2343], ["Ga", 0.8333, 0.6667, 0.2343], ["Ga", 0.8333, 0.1667, 0.2343], ["N", 0.1667, 0.6667, 0.2487], ["N", 0.3333, 1.0, 0.2487], ["N", 0.1667, 0.1667, 0.2487], ["N", 0.3333, 0.5, 0.2487], ["N", 0.5, 0.8333, 0.2487], ["N", 0.5, 0.3333, 0.2487], ["N", 0.6667, 0.6667, 0.2487], ["N", 0.8333, 1.0, 0.2487], ["N", 0.6667, 0.1667, 0.2487], ["N", 0.8333, 0.5, 0.2487], ["N", 0.0, 0.8333, 0.2487], ["N", 1.0, 0.3333, 0.2487], ["H", 0.3333, 1.0, 0.2717], ["H", 0.1667, 0.1667, 0.2717], ["H", 0.3333, 0.5, 0.2717], ["H", 0.5, 0.8333, 0.2717], ["H", 0.6667, 0.6667, 0.2717], ["H", 0.6667, 0.1667, 0.2717], ["H", 0.8333, 0.5, 0.2717], ["H", 0.0, 0.8333, 0.2717], ["H", 1.0, 0.3333, 0.2717], ["O", 0.0083, 0.346, 0.7215], ["O", 0.5246, 0.0048, 0.6765], ["O", 0.3487, 0.253, 0.7871], ["Hf", 0.9992, 0.806, 0.7814], ["O", 0.6142, 0.7663, 0.7277], ["O", 0.7994, 0.6327, 0.9613], ["O", 0.1762, 0.1791, 0.724], ["O", 0.8789, 0.9749, 0.8572], ["Hf", 0.5029, 0.6541, 0.9335], ["O", 0.3922, 0.4423, 0.8476], ["Hf", 0.8422, 0.8075, 0.9314], ["O", 0.0295, 0.9275, 0.8953], ["Hf", 0.0173, 0.368, 0.9287], ["O", 0.1533, 0.3453, 0.9599], ["Hf", 0.4938, 0.1582, 0.6981], ["O", 0.9685, 0.4893, 0.9572], ["Hf", 0.6948, 0.9692, 0.8805], ["O", 0.1339, 0.7232, 0.8586], ["O", 0.3006, 0.1565, 0.9576], ["Hf", 0.2395, 0.3183, 0.8135], ["O", 0.6779, 0.8538, 0.6739], ["O", 0.0828, 0.2709, 0.846], ["O", 0.3206, 0.6661, 0.8497], ["O", 0.5086, 0.5132, 0.7469], ["O", 0.5259, 0.084, 0.8352], ["O", 0.4526, 0.4668, 0.9598], ["Hf", 0.6233, 0.9463, 0.7122], ["O", 0.8964, 0.9191, 0.7814], ["O", 0.8187, 0.371, 0.8335], ["O", 0.2251, 0.1384, 0.8388], ["O", 0.6128, 0.3529, 0.9016], ["O", 0.8029, 0.5551, 0.8668], ["Hf", 0.9808, 0.6861, 0.7046], ["Hf", 0.0382, 0.4748, 0.7612], ["Hf", 0.6796, 0.4914, 0.7504], ["O", 0.3638, 0.7794, 0.7903], ["O", 0.2607, 0.8717, 0.9129], ["O", 0.7976, 0.6643, 0.7251], ["Hf", 0.2801, 0.7194, 0.8907], ["O", 0.5222, 0.5237, 0.6745], ["Mg", 0.177, 0.0114, 0.7006], ["O", 0.6725, 0.1624, 0.7196], ["O", 0.8652, 0.1956, 0.6724], ["O", 0.0818, 0.4618, 0.8053], ["Hf", 0.0316, 0.1792, 0.6985], ["Hf", 0.7372, 0.4922, 0.8212], ["O", 0.7979, 0.6286, 0.7854], ["Hf", 0.6659, 0.243, 0.866], ["O", 0.8637, 0.2764, 0.7749], ["Hf", 0.4505, 0.6612, 0.7574], ["O", 0.0298, 0.0301, 0.6734], ["O", 0.344, 0.1557, 0.6732], ["Hf", 0.8324, 0.3271, 0.6983], ["Hf", 0.0849, 0.1221, 0.8723], ["O", 0.1558, 0.5382, 0.908], ["O", 0.5652, 0.3426, 0.8436], ["Hf", 0.4615, 0.6344, 0.83], ["Mg", 0.1868, 0.6622, 0.8186], ["Hf", 0.286, 0.3132, 0.9323], ["Hf", 0.1886, 0.5335, 0.6988], ["O", 0.5105, 0.0212, 0.9607], ["Mg", 0.3595, 0.3039, 0.7434], ["O", 0.8515, 0.0459, 0.722], ["Hf", 0.5577, 0.9487, 0.8017], ["Hf", 0.9767, 0.7415, 0.8701], ["O", 0.8574, 0.4694, 0.7329], ["O", 0.0907, 0.246, 0.9078], ["O", 0.163, 0.36, 0.6737], ["O", 0.4872, 0.7758, 0.9005], ["O", 0.8348, 0.1846, 0.9573], ["O", 0.4264, 0.8228, 0.7329], ["O", 0.5379, 0.3018, 0.7307], ["O", 0.6762, 0.6397, 0.9091], ["O", 0.8377, 0.6804, 0.6713], ["Hf", 0.562, 0.4807, 0.8766], ["O", 0.6568, 0.3616, 0.7856], ["O", 0.6614, 0.0043, 0.7613], ["O", 0.407, 0.4722, 0.9052], ["O", 0.7873, 0.0508, 0.8093], ["O", 0.4663, 0.0504, 0.7789], ["O", 0.9417, 0.7967, 0.8285], ["O", 0.0608, 0.2214, 0.788], ["O", 0.9437, 0.6926, 0.9154], ["O", 0.1277, 0.8292, 0.6765], ["O", 0.6732, 0.787, 0.9595], ["O", 0.3662, 0.6697, 0.9586], ["Mg", 0.6545, 0.2047, 0.7625], ["O", 0.0201, 0.942, 0.9577], ["Hf", 0.8789, 0.0856, 0.7665], ["Hf", 0.2807, 0.8579, 0.7531], ["O", 0.9972, 0.5146, 0.6759], ["O", 0.1319, 0.653, 0.7256], ["O", 0.2619, 0.1595, 0.901], ["O", 0.6518, 0.6376, 0.8399], ["O", 0.6716, 0.3352, 0.9596], ["Hf", 0.6734, 0.6851, 0.6935], ["Hf", 0.1902, 0.9893, 0.9265], ["Hf", 0.7958, 0.4964, 0.9282], ["O", 0.7935, 0.9441, 0.9136], ["O", 0.7997, 0.1654, 0.861], ["O", 0.5925, 0.7651, 0.7931], ["O", 0.602, 0.8555, 0.8429], ["O", 0.2496, 0.5235, 0.7422], ["O", 0.0704, 0.8446, 0.7373], ["Hf", 0.9239, 0.268, 0.8218], ["O", 0.3317, 0.6667, 0.6732], ["O", 0.338, 0.0148, 0.7241], ["O", 0.2074, 0.9377, 0.7927], ["O", 0.3556, 0.5169, 0.795], ["Hf", 0.662, 0.1674, 0.9385], ["Hf", 0.3689, 0.113, 0.811], ["Hf", 0.7841, 0.8525, 0.8214], ["O", 0.0756, 0.668, 0.7808], ["O", 0.8348, 0.3417, 0.9096], ["O", 0.6742, 0.3212, 0.6732], ["O", 0.6016, 0.0797, 0.8977]]}, "definitions": "The barrier for holes is the channel's valence edge less the insulator's, and that for electrons is the insulator's conduction edge less the channel's. By our own rule, the glass's valence edge passes over one filled level for every 20 anions, which in oxides usually puts it 0.2 to 0.7 eV under the highest, and with nitrogen can put it further. Its conduction edge passes over up to as many empty levels that are spread over fewer than ten atoms.", "run_times": ["r²SCAN and HSE06 on the channel's crystal (4 atoms): 11 s on 16 vCPUs (Intel Xeon).", "melt, quench and vibrations of the glass with PET-MAD, 6 runs (104 atoms): 1,799 to 2,653 s each on 4 vCPUs (AMD EPYC).", "r²SCAN relaxation of the glass in the DFT code, 6 runs (104 atoms): 200 to 712 s each on 16 vCPUs (AMD EPYC).", "levels of the glass in the DFT code, once with HSE06 and twice with dielectric-dependent PBE0, 6 runs (104 atoms): 451 to 629 s each on 16 vCPUs (AMD EPYC).", "melt and quench of the insulator on the channel with PET-MAD, 10 runs (284 atoms): 1,389 to 2,737 s each on 16 vCPUs (AMD EPYC).", "r²SCAN relaxation of the stack in the DFT code, 10 runs (374 atoms): 408 to 1,107 s each on 16 vCPUs (AMD EPYC, Intel Xeon)."]}